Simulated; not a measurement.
{"formula": "PbBeF4", "space_group": "Pnma", "property": "large polarons", "method": {"name": "r²SCAN+rVV10, by Fröhlich's model and Feynman's solution of it, from the band masses, the Born charges and the vibrations at Γ, with the response to a field in r²SCAN", "program": "dft", "known_error": "In our tests on six simple semiconductors and halides, the electrons' coupling lay within 20% of the value that follows from measurements in five (listed by Devreese, arXiv:cond-mat/0004497) and was half of it in CuCl (whose measured phonon we took from memory), and holes, edges of d or f bands and compounds of Pb, Bi or Po weren't tested."}, "notes": ["Spin–orbit coupling is left out. Where an edge is made of the levels of Pb, other than s levels, it can change that carrier's mass severalfold, and the other values change with the mass.", "Masses are in electron masses, at the polar phonons' energy from each band edge, and α is the Fröhlich coupling. The model leaves out short-range forces, which can trap a carrier whatever its α.", "Here k is in the reciprocal vectors of the cell that is given.", "The remaining notes are on the crystal's structure and ground state.", "Without spin–orbit coupling, the gap in r²SCAN+rVV10 of a halide of Tl or Pb is typically about 10% too narrow.", "With spin–orbit coupling a gap in r²SCAN+rVV10 is usually too narrow, so it needn't be nearer the real one than the gap without."], "caution": "Some of these results are doubtful; see the notes after them.", "structure": {"cell": {"a": 8.736, "b": 5.334, "c": 6.996}, "sites": [["Pb", "4c", 0.2428, 0.25, 0.2512], ["Be", "4c", 0.0584, 0.25, 0.764], ["F", "4c", 0.1328, 0.25, 0.5622], ["F", "4c", 0.2003, 0.25, 0.9021], ["F", "8d", -0.0329, 0.0091, 0.7954]], "relaxed_in": "r²SCAN+rVV10", "starting_structure": "a calculated one from the Materials Project"}, "values": {"electron_frohlich_coupling": null, "electron_polaron_binding_meV": null, "electron_polaron_mass_m_e": null, "hole_frohlich_coupling": null, "hole_polaron_binding_meV": null, "hole_polaron_mass_m_e": null, "mean_longitudinal_polar_phonon_meV": null}, "ground_state": {"method": "r²SCAN+rVV10", "program": "dft", "energy_above_hull_meV_per_atom": 58, "magnetic_order": "none"}, "notes_on_the_results": {"notes": ["A vibration at Γ is imaginary, at 32i cm⁻¹, so the crystal would distort. That vibration's kinetic energy is 73% F and 27% Pb.", "ε∞ is 2.58. What follows is for the undistorted crystal, and leaves out any vibration that stays imaginary with the long wave's own field. By the others, 1/ε∞ − 1/ε₀, as a mean over directions, is 0.312. The longitudinal polar modes that screen most lie between 24 and 115 meV. One mean stands for them only roughly. Of all this, only ε∞ counts as a value.", "Electrons, at the zone-boundary point k = (0, 0.5, 0.5): the conductivity mass is 0.78, and α uses ⟨√m⟩² = 0.78, over 2 bands. Summed over the polar modes, α is 5.38, and with a mean phonon of 40 meV the length √(ħ/2mω) is 11.0 Å. The polaron is bound by 236 meV, and its mass is 3.9. The bands' mixing, which is left out, would make the polaron heavier. None of these numbers for the electrons counts as a value, since the crystal would distort.", "Holes, at the zone-boundary point k = (0, 0.5, 0.5): the conductivity mass is 3.7, and α uses ⟨√m⟩² = 4.2, over 2 bands. Summed over the polar modes, α is 12.54, and with a mean phonon of 40 meV the length √(ħ/2mω) is 4.8 Å. The polaron is bound by 783 meV, and its mass is 2500. With the band's anisotropy, the coupling is taken to add to the polaron's mass as α = 14.50 would in a round band. The bands' mixing, which is left out, would make the polaron heavier. By direction and band, the masses run from about 2.1 to 14 or more, so one mass stands for them only roughly. The polaron's binding and mass are unsure, since so strongly coupled a carrier may well trap itself and hop, which a large polaron's model doesn't describe. None of these numbers for the holes counts as a value, since the crystal would distort.", "The remaining notes are on the crystal's structure and ground state.", "The crystal's relaxation moved far from the starting structure.", "The crystal lies 58 meV per atom above another structure of this formula, one built by analogy with a form of SrBeF₄, in space group P2_1/c."]}, "run_times": {"this_property": ["r²SCAN+rVV10 finite-difference Γ-point phonons with their ground state (24 atoms, 36 k-points): 80 s on 16 vCPUs (AMD EPYC).", "r²SCAN DFPT permittivity and Born charges with their ground state (24 atoms, 36 k-points, further k-points of its own for the field's response): 14 s on 16 vCPUs (AMD EPYC).", "r²SCAN+rVV10 single point with band energies (24 atoms, 36 k-points, bands at 56 k-points): 11 s on 16 vCPUs (AMD EPYC).", "r²SCAN+rVV10 single point with band energies, 2 runs (24 atoms, 36 k-points, bands at 10 k-points): 12 to 15 s each on 4 vCPUs (AMD EPYC).", "Together these used 30 vCPU-minutes."]}}